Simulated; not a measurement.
{"formula": "CuBSeS", "space_group": "Cc", "property": "band gap under pressure", "method": {"name": "r²SCAN, from cells of slightly less and more volume with the shape and atoms relaxed, at 0 K", "program": "dft", "known_error": "In our tests of r²SCAN on nine mostly stiff crystals without moments, the gap's dE/d ln V was on average 1.0 eV from the measured one and its dE/dP 7 meV per GPa, though a soft crystal's error per GPa can be many times that."}, "notes": ["The remaining notes are on the crystal's structure and ground state.", "r²SCAN puts Cu's and Ag's filled d levels too high, so such a compound's gap is typically 0.6 to 1.1 eV too narrow, and can close."], "values": {"gap_slope_with_pressure_meV_per_GPa": -19.6, "gap_slope_with_log_volume_eV": 2.15, "least_direct_gap_slope_with_log_volume_eV": 2.15, "hydrostatic_bulk_modulus_GPa": 109}, "structure": {"cell": {"a": 7.272, "b": 7.272, "c": 5.846, "beta": 127.08}, "sites": [["Cu", "4a", 0, 0.137, 0], ["B", "4a", 0.0228, 0.385, 0.5011], ["Se", "4a", 0.165, 0.1479, 0.7502], ["S", "4a", 0.1161, 0.4019, 0.2516]], "relaxed_in": "r²SCAN", "starting_structure": "a calculated one from the Open Quantum Materials Database"}, "ground_state": {"method": "r²SCAN", "program": "dft", "energy_above_hull_meV_per_atom": 35, "band_gap_eV": 1.65, "magnetic_order": "none"}, "notes_on_the_results": {"notes": ["With 2% less and more volume (steps of 0.02 in ln V), and the shape and atoms relaxed, the pressure changes by +2.29 and −2.09 GPa, which is a bulk modulus of 109 GPa. Each 1% of volume changes a by 0.32%, b by 0.33% and c by 0.33%, and the angles too.", "The r²SCAN gap changes by −44 meV when squeezed and by +42 meV when stretched, so dE/d ln V is 2.15 eV and dE/dP is −19.6 meV per GPa.", "The gap stays direct, so the least direct gap has nearly the same slope."]}, "run_times": {"this_property": ["r²SCAN relaxation in a fixed cell, 9 runs (8 atoms, 300 k-points): from 7 s (1 step) to 25 s (4 steps) on 16 vCPUs (AMD EPYC), summing to 2.2 min.", "r²SCAN single point with band energies, 3 runs (8 atoms, 75 k-points): from 12 s to 20 s (both of those: bands at 61 k-points) on 4 vCPUs, summing to 46 s.", "Together these used 38 vCPU-minutes."]}}